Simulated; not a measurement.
{"formula": "Ba2Bi", "space_group": "I4/mmm", "property": "electron–phonon coupling and superconductivity", "method": {"name": "Harmonic phonons and their coupling to the electrons by linear response in r²SCAN, without spin–orbit coupling, and then the isotropic Eliashberg equations, with an assumed μ* of 0.13, the conventional value (arXiv:cond-mat/9604124), which we take at the phonons' root mean square energy", "program": "dft", "known_error": "In our tests on 39 superconductors it gave 0.3 to 5.5 times the measured transition temperature, and typically 1.3 times, on 20 its λ was typically 1.5 times the value inferred from experiment, and a few metals that hardly superconduct, or don't, got transitions of up to 12 K."}, "notes": ["The mesh of phonons stands for a supercell 15 Å wide. The electrons' smearing of 0.4 eV, with which the phonons were calculated, can hide a weak charge-density wave. For the sums over the Fermi surface, the phonons and their coupling were interpolated onto a much denser mesh.", "The anisotropic transition temperature is from equations that let the gap vary over the Fermi surface, and follow the density of states away from the Fermi level.", "Spin–orbit coupling is left out, which may matter with Bi.", "A transition temperature of zero means that none was found down to 0.1 K."], "caution": "Some of these results are doubtful; see the notes after them.", "structure": {"cell": {"a": 5.266, "c": 19.185}, "sites": [["Ba", "4c", 0, 0.5, 0], ["Ba", "4e", 0, 0, 0.1796], ["Bi", "4e", 0, 0, 0.3656]], "relaxed_in": "r²SCAN+rVV10", "starting_structure": "a calculated one from the Materials Project"}, "values": {"electron_phonon_coupling_lambda": 0.35, "lambda_by_the_element_that_moves": {"Ba": 0.26, "Bi": 0.09}, "three_lowest_branches_share_of_lambda_percent": 36, "most_strongly_coupled_share_of_the_zone_that_gives_half_of_lambda_percent": 26, "superconducting_temperature_K": 0.0, "superconducting_temperature_at_other_mu_star_K": {"0.10": 0.12, "0.16": 0}, "superconducting_temperature_anisotropic_K": 0.15, "sommerfeld_coefficient_with_phonon_enhancement_mJ_per_K2_per_mol_of_formula_units": 4.0, "states_of_both_spins_at_fermi_level_per_eV_per_atom": 0.41, "plasma_energy_eV": 1.8, "root_mean_square_fermi_speed_1e6_m_per_s": 0.37, "coupling_weighted_logarithmic_mean_phonon_energy_meV": 5.9, "coupling_weighted_root_mean_square_phonon_energy_meV": 6.6, "lambda_times_mean_square_phonon_energy_meV2": 15, "phonon_energy_below_which_half_of_lambda_lies_meV": 5.2, "highest_phonon_energy_meV": 13}, "ground_state": {"method": "r²SCAN+rVV10", "program": "dft", "energy_above_hull_meV_per_atom": 20, "magnetic_order": "none"}, "notes_on_the_results": {"notes": ["The values aren't for the structure given, but for the one to which it relaxes again in r²SCAN without dispersion forces, where its volume is 2.5% larger.", "With an eighth of the points on the mesh for the Fermi surface, λ comes out within 1%. The full mesh's density of states is within 3% of the converged one. The phonons' own mesh wasn't refined. The phonons were calculated directly at none of the wavevectors that would double the primitive cell, so an instability there could be missed.", "A run warned that the anisotropic equations gave gaps of both signs. An assumed μ* can then stand for too little repulsion, so their transition temperature may be too high."]}, "run_times": {"this_property": ["r²SCAN single point (6 atoms, 36 k-points): 5 s on 4 vCPUs (AMD EPYC).", "r²SCAN relaxation (6 atoms, 147 k-points, 5 steps): 13 s on 4 vCPUs (AMD EPYC).", "r²SCAN relaxation (6 atoms, 392 k-points, 2 steps): 8 s on 16 vCPUs (AMD EPYC).", "r²SCAN DFPT electron–phonon coupling with its ground state, Boltzmann resistivity and Eliashberg equations (6 atoms, 72 k-points, 9-point q-mesh, 1,944-point fine k- and q-mesh): 21 min on 16 vCPUs (AMD EPYC).", "Together these used 5.7 vCPU-hours."]}}